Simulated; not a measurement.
{"formula": "AuGaGe", "space_group": "F-43m", "property": "optical response and colour of a metal", "method": {"name": "r²SCAN", "program": "dft", "known_error": "In our tests on 21 metals, its reflectance near 633 nm missed the measured one by 4 percentage points in the median, but by 19 to 28 in copper, TiN and AuAl₂, and in an earlier test by 38 in VN."}, "notes": ["The spectrum is that of independent particles, without local fields or spin–orbit coupling. The free electrons' damping isn't calculated, but taken as 0.1 eV. The transitions between bands are smeared by 0.1 eV, and their lifetimes, which would smooth peaks and dips, are left out.", "A reflectance is a flat surface's at normal incidence, and the colour is that of its mirror reflection in daylight. They and ε are means over polarisations. The film is free-standing and has that mean ε, and the sunlight is AM1.5G. The sphere is far smaller than the wavelength, and a value for a range is a mean over photon energy.", "r²SCAN puts the filled d bands of Au too high, so any transitions from them begin too low, in a true metal by some tenths of an eV.", "The lowest plasmon is taken as the first energy at which ε₁ rises through zero with an ε₂ under 2, or under 5 if that zero is sharp. The strongest peak of energy loss can lie far higher. Over 8 eV ε₁ often grazes zero, so the plasmon can be many eV wide, and another zero could have counted. Its energy hasn't been tested against measurement."], "values": {"unscreened_plasma_energy_of_free_electrons_eV": 6.83, "lowest_plasmon_eV": 14.35, "interband_onset_eV": null, "reflectance_percent": {"450 nm": 72, "550 nm": 70, "633 nm": 64, "650 nm": 63}, "permittivity_at_633_nm": {"ε1": -3.4, "ε2": 35}, "interband_ε2": {"0.5 eV": 34, "0.75 eV": 37, "1 eV": 39, "1.25 eV": 25, "1.5 eV": 21, "2 eV": 35, "3 eV": 10, "5 eV": 4.2}, "plasmonic_quality_−ε1/ε2_at_633_nm": 0.1, "colour_CIELAB": {"L*": 87, "a*": -4, "b*": -2, "C*": 4}, "sunlight_absorbed_by_an_opaque_piece_percent": 31, "daylight_through_a_10_nm_film_percent": 12, "absorption_of_a_small_sphere_in_water_um2_per_um3": {"400 to 700 nm": 11, "700 to 1350 nm": 4.6}, "mean_interband_ε2_from_800_to_2500_nm": 31}, "structure": {"cell": {"a": 6.163}, "sites": [["Au", "4a", 0, 0, 0], ["Ga", "4c", 0.25, 0.25, 0.25], ["Ge", "4d", 0.75, 0.75, 0.75]], "relaxed_in": "r²SCAN", "starting_structure": "a calculated one from the Alexandria database"}, "ground_state": {"method": "r²SCAN", "program": "dft", "energy_above_hull_meV_per_atom": 128, "magnetic_order": "none"}, "notes_on_the_results": {"notes": ["The mean ε₁ first rises through zero at 1.60 eV, but with an ε₂ of 25 that is too damped to count as a plasmon. The lowest zero that is sharp, or has little loss, is the plasmon at 14.35 eV.", "Up to 8 eV, the mean ε₂ of the transitions between bands has local peaks of 41 at 0.9 eV, 35 at 2.0 eV, 15 at 3.7 eV and 5.2 at 5.7 eV. It is already over 1 at 0.3 eV, the lowest energy that is looked at, so no onset is given. A clear window, in which it stays under 1 just above the plasmon, is looked for only where the plasmon lies under 5 eV.", "Between 0.5 and 5 eV, a small sphere of it in water absorbs with its most prominent peak at 3.30 eV, where its cross-section for each volume is 37 μm² per μm³ and ε is −5.0 + 9.5i. By 5 eV that cross-section has risen further, to 126. The sphere's plasmon needs ε₁ near −3.5 and a small ε₂."]}, "run_times": {"this_property": ["r²SCAN single point with independent-particle optics (3 atoms, 1,024 k-points, 42 bands, k·p interpolation between the k-points): 18 s on 4 vCPUs (Intel Xeon)."]}}